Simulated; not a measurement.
{"formula": "Ba5Ho8Mn4O21", "space_group": "I4/m", "property": "lattice thermal conductivity", "of": {"temperature_K": 300}, "method": {"name": "the phonons' Boltzmann equation with three-phonon, four-phonon and isotope scattering but none by spins, and wave-like tunnelling between branches, on forces from r²SCAN+U", "program": "Our DFT code, phono3py 4.13 and FourPhonon 1.3, with our own scripts for the force constants", "known_error": "Our test against measurement left out runs that failed such a check."}, "notes": ["The 4f levels of Ho, which scatter phonons and hold heat in a real crystal, are left out.", "An element's sites are numbered in the order in which the structure lists them.", "Wavevectors q are in the reciprocal axes of the conventional cell.", "Our tests of these vibrations against measurement had no crystal with a partly filled 4f shell in the core.", "The remaining notes are on the crystal's structure and ground state.", "Ho is calculated as trivalent, with its 4f electrons held in the core, so their moment and levels are left out. Its PAW file is pslibrary's, regenerated with an added f projector that was set by agreement with VASP.", "In our tests on oxides of divalent Mn or Ni, the gap in r²SCAN with a U was mostly too narrow, by up to 1.8 eV.", "r²SCAN+U can choose the wrong magnetic order, or give one to a crystal that really has none."], "caution": "Some of these results are doubtful; see the notes after them.", "values": {"conductivity_W_per_m_K": null}, "structure": {"cell": {"a": 13.805, "c": 5.724}, "sites": [["Ba", "2a", 0, 0, 0], ["Ba", "8h", 0.1396, 0.4649, 0], ["Ho", "8h", 0.1699, 0.7521, 0], ["Ho", "8h", 0.3583, 0.5887, 0], ["Mn", "8h", 0.04, 0.2485, 0], ["O", "2b", 0, 0, 0.5], ["O", "8h", 0.0395, 0.6278, 0], ["O", "16i", 0.0489, 0.8227, 0.252], ["O", "16i", 0.1493, 0.2568, 0.2513]], "relaxed_in": "r²SCAN+U (U = 1.7 eV on Mn)", "starting_structure": "a measured one from the Crystallography Open Database"}, "ground_state": {"method": "r²SCAN+U", "program": "our DFT code", "energy_above_hull_meV_per_atom": 0, "magnetic_order_without_4f_moments": "antiferromagnetic"}, "notes_on_the_results": {"notes": ["The conductivity isn't settled, since the mesh of phonons is too coarse for it.", "The solution itself came to 3.16 W/(m K), as a mean over directions. That and the figures below may be far off, and count as no values. The force constants were fitted to the forces in 20 randomly displaced supercells, with Born charges found by perturbation theory in our DFT code with PBEsol+U, on the crystal as relaxed in that, with a U of 3.9 eV on Mn.", "By direction, the solution came to 2.81 W/(m K) in the plane of a and b, and 3.85 along c.", "The forces are those of the antiferromagnetic state that was calculated, at 0 K. Its spins then have less symmetry than the crystal, so the fit averages the force constants over their domains, and misses the harmonic forces by 0.3%. Heat that the spins carry is left out, and so is their scattering of phonons. That scattering would lower the lattice's part, above all where the spins are disordered. In our test at 300 K, MnF₂, MnO and MnTe, and NiO and Fe₂O₃ with a U, came out at 0.7 to 1.4 times their measured conductivities, but Cr₂O₃ at 3.4 times.", "The heat capacity is 2.45 MJ/(m³ K). In displacements as large as classical thermal motion's, the cubic forces are 15% of the harmonic ones. The strongest bonds set that figure, which says little of a loosely held atom. Over all the modes, most of which carry little heat, the phonons' widths are on average 2.9% of their frequencies. Four-phonon collisions make 6% of the scattering of those that carry the heat.", "Half of the heat is carried by phonons below 47 cm⁻¹, and nine tenths below 143, in a spectrum that reaches 617. Half is carried by free paths of over 49 nm, in modes that hold 0.44% of the heat capacity. Half is carried by phonons that are faster than 2.6 km/s, and half by those that live longer than 15 ps. These medians follow whichever modes still carry the heat, so more scattering can raise them.", "By frequency, in steps of 50 cm⁻¹ from zero, the shares of the heat are 57, 29, 4, 2, 2 and 1%, with 5% above 300. By branch, counted from the lowest at each wavevector, the first 6 carry 21, 26, 26, 5, 2 and 1%, and the other 108 together 18%.", "These are the 8 modes with the largest shares of the heat on this mesh of 126 wavevectors, each with its number of equivalent wavevectors, its frequency, speed and lifetime, and their joint share: branch 3 at q = (1/3, 0, 0), ×4, 42 cm⁻¹, 5.0 km/s, 28 ps, 11.6%; branch 3 at q = (0, 0, 1/7), ×2, 49 cm⁻¹, 5.5 km/s, 26 ps, 6.7%; branch 2 at q = (1/3, 0, 1/7), ×8, 37 cm⁻¹, 3.0 km/s, 26 ps, 6.5%; branch 3 at q = (1/3, 0, 1/7), ×8, 58 cm⁻¹, 4.5 km/s, 11 ps, 6.0%; branch 1 at q = (1/3, 0, 0), ×4, 20 cm⁻¹, 2.5 km/s, 41 ps, 4.2%; branch 2 at q = (1/3, 0, 0), ×4, 22 cm⁻¹, 2.7 km/s, 34 ps, 4.0%; branch 2 at q = (1/3, 1/3, 0), ×4, 33 cm⁻¹, 2.7 km/s, 37 ps, 3.9%; branch 1 at q = (1/3, 0, 1/7), ×8, 30 cm⁻¹, 2.5 km/s, 20 ps, 3.5%. The modes nearest Γ also stand for the longer waves that the mesh misses, so their shares, and those of the lowest frequencies, depend on the mesh.", "It would be 6% higher without four-phonon scattering, the same with one isotope of each element, and the same by relaxation times, which treat every collision as resisting the flow. Tunnelling between modes gives 16% of it, or 0.52 W/(m K), which is left out of the shares of the heat above. Our own correction for the longest sound waves, which phono3py's mesh samples poorly, gives 19% of the conductivity. In grains of 100 nm, whose walls scatter every phonon, it is 2.19 W/(m K), or 69% as much. That includes 0.52 W/(m K) of tunnelling, which was calculated again with the walls' scattering added to the modes' widths. Of the heat in those grains, tunnelling aside, half is carried below 54 cm⁻¹ and nine tenths below 210, and the lowest three branches carry 62%. With tunnelling, the conductivity within such a grain is 1.88 W/(m K) along a, 1.88 along b and 2.81 along c. Tunnelling isn't calculated again for the mean values without four-phonon scattering and with one isotope of each element, but is held at 0.52 W/(m K).", "By the fitted force constants, the lowest optical mode at Γ is 68 cm⁻¹, moving the atoms mostly along c, with 84% of its kinetic energy on Ho (58% on Ho1 and 26% on Ho2) and 11% on O; and the lowest mode of the waves that double the cell, at q = (1/2, 1/2, 0), is 38 cm⁻¹, moving the atoms mostly along c, with 58% of its kinetic energy on Ho (32% on Ho2 and 26% on Ho1), 20% on Ba (11% on Ba2) and 13% on O. Under 40 cm⁻¹ the fit can be off by tens of cm⁻¹, and can hide a weak instability. A mode can be low because its atoms are heavy, so these shares needn't show which atom is held most loosely.", "A separate calculation of its harmonic spectrum, by frozen waves, found no imaginary mode at its own wavevectors.", "The remaining notes are on the crystal's structure and ground state.", "In rougher runs, whose k-points may differ, another magnetic order lies only 2.2 meV per Mn above the one that is given, and has a gap in r²SCAN+U that is about 0.3 eV narrower."]}, "run_times": {"this_property": ["Drawing of randomly displaced supercells: 5 s on 4 vCPUs (AMD EPYC).", "Our DFT code, r²SCAN+U single point, 24 runs (spin-polarised): from 60 s (304 atoms, 1 k-point) to 8.7 min (380 atoms, 2 k-points) on 16 vCPUs, summing to 73 min.", "Our DFT code, PBEsol+U single point (76 atoms, 12 k-points, spin-polarised): 59 s on 16 vCPUs (Intel Xeon).", "Our DFT code, PBEsol+U single point (76 atoms, 48 k-points, spin-polarised): 3.5 min on 32 vCPUs (Intel Xeon).", "Our DFT code, PBEsol+U relaxation (76 atoms, 12 k-points, spin-polarised, 8 steps): 4.6 min on 16 vCPUs (AMD EPYC).", "Our DFT code, PBEsol+U single point with band energies, 2 runs (76 atoms, 48 k-points, spin-polarised): 7.3 min (bands at 52 k-points) and 7.7 min (bands at 49 k-points) on 16 vCPUs (AMD EPYC).", "Our DFT code, PBEsol+U DFPT permittivity and Born charges with their ground state (76 atoms, 18 k-points, 32-point k-mesh for the field's response in a reduced basis, spin-polarised): 54 min on 32 vCPUs (Intel Xeon).", "phono3py and FourPhonon, phonon Boltzmann transport with three-phonon scattering and randomly sampled four-phonon processes, after a fit of force constants to given forces (38 atoms, 126 three-phonon q-points): 6.5 min on 16 vCPUs (AMD EPYC).", "Together these used 57 vCPU-hours."]}}